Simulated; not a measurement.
{"formula": "Ba6Co25S27", "space_group": "P-1", "property": "refractive index and optical absorption", "method": {"name": "r²SCAN by independent particles, moved to HSE06's gap, without excitons, local fields, phonons or spin–orbit coupling", "program": "dft", "known_error": "We have no test on magnets, and in our tests on 54 other crystals with direct gaps over 1.2 eV, it missed the refractive index measured below the gap by 3% on average."}, "notes": ["HSE06 can open a false gap in a magnetic chalcogenide, pnictide or intermetallic compound of V, Cr, Fe, Co or Ni that is really a metal, or make a real gap far too wide: in one of our tests three times the measured one.", "The onsets share the error of HSE06's gap. In our tests on 44 magnetic insulators of 3d metals, HSE06 missed the measured gap, mostly an edge of absorption, by 0.7 eV on average, and was usually too wide.", "Coordinates of k are in the reciprocal axes of the conventional cell.", "The remaining notes are on the crystal's structure and ground state.", "r²SCAN's large moments can open a gap in a chalcogenide or pnictide of Fe, Co or Ni that is really a metal, as FeSe is, though a real gap may also be over twice as wide.", "r²SCAN can choose the wrong magnetic order, or give one to a crystal that really has none.", "r²SCAN puts the magnetic metals Cr, Fe and Co too low in energy beside many of their compounds, so this crystal's energy above the hull may be too high."], "caution": "Some of these results are doubtful; see the notes after them.", "structure": {"cell": {"a": 10.113, "b": 10.195, "c": 10.224, "alpha": 90.34, "beta": 90.41, "gamma": 90.46}, "sites": [["Ba", "2i", 0.1942, 0.495, 0.4968], ["Ba", "2i", 0.499, 0.5015, 0.1958], ["Ba", "2i", 0.4987, 0.8049, 0.5038], ["Co", "1a", 0, 0, 0], ["Co", "2i", 0.1231, 0.1282, 0.3701], ["Co", "2i", 0.1264, 0.1308, 0.6373], ["Co", "2i", 0.1271, 0.3569, 0.1292], ["Co", "2i", 0.1268, 0.6324, 0.1305], ["Co", "2i", 0.1392, 0.3505, 0.8635], ["Co", "2i", 0.1386, 0.6481, 0.8703], ["Co", "2i", 0.1404, 0.871, 0.3546], ["Co", "2i", 0.1409, 0.8658, 0.6481], ["Co", "2i", 0.3554, 0.8595, 0.1265], ["Co", "2i", 0.357, 0.1374, 0.8699], ["Co", "2i", 0.3623, 0.875, 0.8695], ["Co", "2i", 0.3651, 0.1242, 0.1301], ["S", "1h", 0.5, 0.5, 0.5], ["S", "2i", 0.0007, 0.9988, 0.2374], ["S", "2i", 0.0047, 0.7652, 0.0021], ["S", "2i", 0.0062, 0.5002, 0.7542], ["S", "2i", 0.0073, 0.7544, 0.4983], ["S", "2i", 0.2361, 0.0003, 0.9978], ["S", "2i", 0.2426, 0.0009, 0.5018], ["S", "2i", 0.2444, 0.4984, 0.9999], ["S", "2i", 0.2709, 0.2681, 0.2709], ["S", "2i", 0.279, 0.7187, 0.2762], ["S", "2i", 0.2824, 0.2752, 0.7169], ["S", "2i", 0.2846, 0.72, 0.7243], ["S", "2i", 0.4995, 0.7591, 0.9955], ["S", "2i", 0.4991, 0.9944, 0.2441]], "relaxed_in": "r²SCAN", "starting_structure": "a measured one from the Crystallography Open Database"}, "values": {"refractive_index_at_long_wavelengths": 3.61, "electronic_permittivity": 13.0, "refractive_index_at_589_nm": 3.13, "refractive_index_at_589_nm_by_polarisation": {"at 25° from a": 2.87, "at 9° from b": 3.26, "at 24° from c": 3.27}, "birefringence_at_long_wavelengths": 0.148, "birefringence_at_589_nm": 0.398, "abbe_number": null, "onset_of_direct_absorption_at_1_per_μm_eV": 1.0, "onset_above_band_gap_eV": 0.05, "onset_of_direct_absorption_at_10_per_μm_eV": 1.25, "direct_absorption_at_589_nm_per_μm": 41, "efficiency_of_an_ideal_solar_cell_0.5_μm_thick_by_direct_absorption_percent": 29.6}, "ground_state": {"method": "r²SCAN", "program": "dft", "energy_above_hull_meV_per_atom": 63, "magnetic_order": "ferrimagnetic"}, "notes_on_the_results": {"notes": ["Every transition is moved up by 0.79 eV, which makes the least direct gap 0.95 eV, as in HSE06. That is also its band gap.", "The transition across r²SCAN's least direct gap, at the zone-boundary point k = (0.5, 0, 0), is weak: its Kane energy 2|p|²/m is 0.02 eV, as a mean over polarisations. The first transition at that point whose mean Kane energy is 1 eV or more lies 1.75 eV higher.", "Some polarisation reaches 1 per μm at 0.96 eV, and at 1.08 eV all of them do, a spread of 0.12 eV. The first polarisation lies at 37° from b and the last at 24° from c, 68° apart.", "Up to 8 eV, the mean ε₂, smoothed by 0.1 eV, has peaks of 14 at 1.7 eV and 7.2 at 6.6 eV.", "Light of 589 nm lies above the direct gap, so the index there is the real part of a complex one, which we haven't tested and which can change fast with the wavelength. The mean index doesn't rise from 656 nm to 486, where it is 3.44 and 2.72, so it has no Abbe number.", "Sunlight (AM1.5G) offers 50.9 mA/cm² above the band gap of 0.95 eV, of which a film 500 nm thick on a mirror, with no reflection at its front, absorbs 48.5. With only the radiative loss of a perfect absorber with that gap, a film's efficiency would be 29.6%. That is as uncertain as the absorption near the edge.", "The shift exceeds the gap that it corrects, so the strength of the absorption near the edge is uncertain. Where that absorption is strong, the index is uncertain too, even at long wavelengths. In a magnet one shift for all transitions is crude, and those within an ion's own shell, which colour many such crystals, are missing.", "The remaining notes are on the crystal's structure and ground state.", "The crystal's relaxation began in space group Pm-3m with 58 atoms in the primitive cell, and didn't keep that symmetry."]}, "run_times": {"this_property": ["HSE06 single point with band energies, 3 runs (58 atoms, 4 k-points, spin-polarised): from 2.0 min (bands at 1 k-point) to 3.8 min (bands at 7 k-points) on 32 vCPUs (AMD EPYC), summing to 8.5 min.", "PBEsol+U single point, 2 runs (58 atoms, 2 k-points, spin-polarised): 34 to 37 s each on 4 vCPUs (Intel Xeon).", "PBEsol+U search for the lowest filling of the orbitals (58 atoms, 2 k-points, spin-polarised, light settings): 6.0 min on 16 vCPUs (AMD EPYC).", "r²SCAN single point with independent-particle optics (58 atoms, 36 k-points, 686 bands, k·p interpolation between the k-points, spin-polarised): 11 min on 16 vCPUs (Intel Xeon).", "r²SCAN single point with independent-particle optics, with its SCF unconverged (58 atoms, 36 k-points, 1 k-point for the optics, 223 empty bands, spin-polarised): 18 min on 16 vCPUs (AMD EPYC).", "r²SCAN single point with independent-particle optics (58 atoms, 36 k-points, 1 k-point for the optics, 223 empty bands, spin-polarised): 19 min on 16 vCPUs (AMD EPYC).", "Together these used 19 vCPU-hours."]}}